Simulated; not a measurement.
{"subject": "Diffusion of one Pd adatom on Fe(110)", "series": ["Adatoms on Fe(110), in which the adatom changes", "Pd adatoms on metals' bcc (110) faces, in which the substrate's metal changes"], "substrate": "The cell has Fe₆₄ and one adatom, in 9.91 × 9.91 Å at 109°, and is 21.6 Å high. It was cut from the bcc crystal (a = 2.861 Å in RPBE), with close-packed rows along x, and its lowest 32 atoms are held. In RPBE the slab's moments of over 0.3 μB are all parallel. The clean slab was relaxed in each semilocal method, also from one random shake, which found nothing lower by over 0.02 eV. No other reconstruction was tried, whatever the real face does.", "method": {"RPBE": "Plane-wave PAW in the DFT code, with a cutoff of 420 eV (the middle of a smooth one), 3 × 3 k-points centred on Γ, Gaussian smearing of 0.15 eV extrapolated to zero, and a dipole correction. Spin is collinear, with a free moment. Each site and saddle is converged to 0.03 eV/Å on DFT's own forces, and each saddle's DFT curvature along its path is negative or nearly zero, unless a doubt says otherwise. Forces had an SCF tolerance of 1e-6 eV an atom, which is looser than the default. Each energy had the default, and the program's search for lower electronic states. In a magnetic slab that search keeps the order of the slab's moments.", "r²SCAN+rVV10": "Converged in the same way at its own lattice constant (-0.2%), with a cutoff of 510 eV. Its points began at RPBE's, and it had no search of its own for other sites or paths.", "search": "The learned potential PET-OMat-S v1.0.0 and then PET-MAD-S v1.6.0 and then PET-OMat-S v1.0.0, corrected to this case's 95 RPBE points, proposed the structures. From 6 unlike places it found 64 sites and traced 66 paths between sites, and 6 exchanges with one surface atom, of which DFT followed the lowest if it came within about 0.6 eV of the hops. Every energy here is DFT's, but which sites a saddle joins, and the stability of each point in other directions, rest on that corrected potential. An exchange that DFT didn't follow can still end far below the adatom's lowest site.", "left_out": "The energies have no zero-point or thermal part, and no spin–orbit coupling. The cell is neutral, and the surface has no defects but those named."}, "known_errors": ["Against 87 measured barriers on flat faces, mostly of metals, r²SCAN+rVV10's median error is 26% (0.08 eV), more often too high than too low, which misses our mark of 20%. Between cases that share an adatom or a substrate and differ by over 0.1 eV, it has the right order in 169 of 186 pairs, with a mean error of 47% of the mean difference. The measurements have errors too, and those of different laboratories sometimes differ severalfold. On the 67 that all three have, the median errors are 25% in r²SCAN+rVV10, 26% in PBEsol and 19% in RPBE.", "Against 26 measured adsorption energies of metal atoms, nearly all on metals, r²SCAN+rVV10's median error is 26% (0.53 eV; always guessing the measured median gives 15%), and it binds too strongly in 21. That misses our mark of 10%.", "A harder search from other starts, begun on another potential, was made for 24 random cases of this sort. It changed none of 31 barriers by over 0.03 eV, and 2 more had a value in only one of the searches. Rearranged structures are only met by chance, and it met one over 0.1 eV below the usual search's lowest in 1 of those cases. In one its lowest site was 1.6 eV (20%) higher.", "In 15 random cases on flat metals, two more layers with a finer k-mesh and more vacuum changed barriers by a mean of 0.01 eV (2% of their mean size) and at most 0.03 eV, and adsorption energies by a mean of 0.04 eV (1% or less of their mean size) and at most 0.14 eV. In 1 case the larger cell gave no barrier. In one more the two cells' lowest sites were unlike structures, 2.8 eV apart.", "In 11 random cases on flat metals, a wider cell changed barriers by a mean of 0.01 eV (3% of their mean size) and at most 0.07 eV, and adsorption energies by a mean of 0.04 eV (1% of their mean size) and at most 0.11 eV. In one more the two cells' lowest sites were unlike structures, 1.1 eV apart."], "meanings": "An adsorption energy is from the clean slab and the free atom, and is negative where the atom binds. A barrier for hopping is the highest saddle on the lowest route that was found from the adatom's lowest site to a copy of it, less that site's energy. A structure counts as rearranged, and not as a site, if an atom of the slab has left its place, or if the adatom lies over 2 Å below where it would touch the slab from above (by covalent radii).", "doubts": ["Some of these results are doubtful; see the notes after them."], "energies_eV": {"adsorption energy": {"RPBE": -3.533, "r²SCAN+rVV10": -4.828}}, "not_found": ["RPBE has no barrier for hopping in the easiest direction, as its search ended at its limit of paths or time with no route for that."], "sites_and_saddles_in_RPBE": {"lowest site": {"place": "a long bridge (the lattice's own site)", "nearest_neighbours_A": "2 Fe at 2.46, 2 Fe at 2.71", "height_over_the_clean_slab's_outermost_atom_A": 1.9, "most_displaced_atom_of_the_slab": "Fe, by 0.10 Å", "adatom's_Bader_charge_e": -0.4, "adatom's_Hirshfeld_moment_muB_along_the_top_layer's": 0.46, "change_in_the_work_function_eV": -0.2, "atoms_around_the_adatom_A": "Pd 0.00 0.00 0.00; Fe 0.88 1.24 -1.93; Fe -0.88 -1.24 -1.93; Fe -1.63 1.15 -1.83; Fe 1.63 -1.15 -1.83; Fe 0.00 0.00 -3.93; Fe 0.00 3.52 -1.89; Fe -3.32 -1.18 -1.89; Fe 3.32 1.17 -1.89; Fe 0.00 -3.52 -1.89"}}, "clean_surface": {"work_function_eV": {"RPBE": 4.62, "r²SCAN+rVV10": 4.99}, "top_layer's_d_band_centre_from_the_Fermi_level_eV": {"RPBE": {"Fe": -0.7}}, "largest_Hirshfeld_moment_of_an_atom_muB": {"RPBE": 2.73, "r²SCAN+rVV10": 2.88}}, "free_atom": {"moment_muB": {"RPBE": 0.0, "r²SCAN+rVV10": 0.0}}, "notes_on_the_results": {"doubts": ["The search in RPBE stopped at its limit of paths or time, with rival routes untraced, so a barrier may be too high."]}, "run_times": ["r²SCAN+rVV10 relaxation of a bulk metal in the DFT code (1 atoms): 10 s on 8 vCPUs (AMD EPYC).", "r²SCAN+rVV10 relaxation of a clean slab (64 atoms): 313 s on 16 vCPUs (AMD EPYC).", "RPBE relaxation of a bulk metal in the DFT code (1 atoms): 7 s on 8 vCPUs (AMD EPYC).", "RPBE relaxation of a clean slab, 2 runs (64 atoms): 170 to 349 s each on 16 vCPUs (Intel Xeon).", "search for sites and paths on the learned potential PET-OMat-S v1.0.0 (65 atoms): 218 s on 8 vCPUs (AMD EPYC).", "RPBE single points that steer the search in the DFT code, 10 runs (65 atoms): 13 to 26 s each on one H100.", "search for sites and paths on the learned potential PET-OMat-S v1.0.0, corrected to the DFT points so far, 2 runs (65 atoms): 262 to 281 s each on 8 vCPUs (AMD EPYC, Intel Xeon).", "RPBE points that settle a minimum, and its search for lower states, in the DFT code, 4 runs (65 atoms): 73 to 146 s each on one H100.", "RPBE points that settle a saddle, and its search for lower states, in the DFT code, 4 runs (65 atoms): 44 to 78 s each on one H100.", "search for sites and paths on the learned potential PET-MAD-S v1.6.0, corrected to the DFT points so far (65 atoms): 11,908 s on 8 vCPUs (AMD EPYC).", "search for sites and paths on the learned potential PET-OMat-S v1.0.0, corrected to the DFT points so far (65 atoms): 19,974 s on 16 vCPUs (AMD EPYC).", "RPBE single point of a clean slab, with the search for lower states, in the DFT code (64 atoms): 142 s on 16 vCPUs (AMD EPYC).", "RPBE states of a free atom in the DFT code (1 atoms): 18 s on 8 vCPUs (AMD EPYC).", "r²SCAN+rVV10 single point of a clean slab, with the search for lower states, in the DFT code (64 atoms): 958 s on 16 vCPUs (Intel Xeon).", "r²SCAN+rVV10 states of a free atom in the DFT code (1 atoms): 108 s on 8 vCPUs (AMD EPYC).", "r²SCAN+rVV10 points that settle a minimum, and its search for lower states, in the DFT code (65 atoms): 97 s on one H100."]}